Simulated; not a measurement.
{"formula": "Ba2Pd", "space_group": "Pnnm", "property": "plasma frequency and Fermi velocity", "method": {"name": "r²SCAN", "program": "The DFT code and BoltzTraP2 26.3.1", "known_error": "In our tests on 28 metals, its plasma frequencies missed the measured ones by 13% in the median and were mostly too high, most of all in the magnets Fe and FeSn, at 1.7 and 2.6 times the measured."}, "notes": ["BoltzTraP2 interpolated the bands from 141 irreducible k-points. The sums over the Fermi surface are at 300 K, without spin–orbit coupling. The plasma frequency is Drude's, unscreened. All electrons are taken to have one mean free path λ, which isn't calculated. Correlations that make electrons heavier are left out."], "structure": {"cell": {"a": 7.565, "b": 7.617, "c": 4.681}, "sites": [["Ba", "4g", 0.2895, 0.3081, 0], ["Pd", "2a", 0, 0, 0]], "relaxed_in": "r²SCAN", "starting_structure": "a calculated one from the Open Quantum Materials Database"}, "values": {"plasma_frequency_eV": 1.82, "rms_fermi_velocity_1e5_m_per_s": 4.2, "resistivity_times_mean_free_path_1e-16_ohm_m2": 63.5, "lowest_plasma_frequency_eV": 1.78, "highest_plasma_frequency_eV": 1.88, "resistivity_times_mean_free_path_along_best_axis_1e-16_ohm_m2": 56.6, "resistivity_times_mean_free_path_along_worst_axis_1e-16_ohm_m2": 72.1}, "ground_state": {"method": "r²SCAN", "program": "dft", "energy_above_hull_meV_per_atom": 0, "magnetic_order": "none"}, "notes_on_the_results": {"notes": ["The plasma frequency is 1.88 eV along a, 1.79 along b and 1.78 along c, with a root mean square of 1.82. On their own k-mesh, these sums have 0.32 states per eV and atom at the Fermi level.", "The resistivity times λ is 56.6 × 10⁻¹⁶ Ω m² along a, 63.8 along b and 72.1 along c, with a harmonic mean of 63.5."]}, "run_times": {"this_property": ["r²SCAN single point with band energies (6 atoms, 160 k-points, bands at 63 k-points): 16 s on 4 vCPUs (AMD EPYC).", "r²SCAN single point with band energies, 2 runs (6 atoms, 160 k-points): 8 s (bands at 141 k-points) and 17 s (bands at 320 k-points) on 16 vCPUs (AMD EPYC).", "BoltzTraP2, band interpolation and Boltzmann transport, 2 runs (6 atoms, 4 bands): 2 s (63 irreducible k-points) and 2 s (141 irreducible k-points) on 4 vCPUs (Intel Xeon).", "Together these used 8.0 vCPU-minutes."]}}